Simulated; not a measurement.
{"formula": "Ba(BF4)(PF6)", "space_group": "P-62m", "property": "Seebeck coefficient against doping and temperature", "of": {"carriers": "holes"}, "method": {"name": "Boltzmann equation at a constant relaxation time, on r²SCAN's bands with spin–orbit coupling", "program": "The DFT code and BoltzTraP2 26.3.1", "known_error": "In our only tests with gaps over 1 eV in r²SCAN, on three oxides and TiCoSb, whose gaps reach 2.2 eV, it fell short of all 14 measured coefficients, typically by a third. Our checks add no k-points between the lines that a note describes, so a value can occasionally be off by several times what they show, above all where many bands cross near an edge, as in a supercell."}, "notes": ["Each mass is that of one parabolic band with as many holes and the same conductivity or Seebeck coefficient.", "The values without an axis are for grains of all orientations side by side.", "While one sign of carrier conducts, the coefficient depends on how the relaxation time changes with energy, and not on its length. The second set of values has scattering in proportion to the density of states, which in doped crystals missed measurements by more, nearly always falling short, and sometimes had the wrong sign.", "Doping only moves the Fermi level in the static crystal's bands, which is crude at 10²¹ per cm³. Phonon drag and polarons are left out, and whether the crystal can be so doped or so heated isn't calculated.", "The remaining notes are on the crystal's structure and ground state.", "The gap of a halide in r²SCAN is typically 25 to 35% too narrow, by our tests."], "caution": "Some of these results are doubtful; see the notes after them.", "structure": {"cell": {"a": 10.407, "c": 6.171}, "sites": [["Ba", "1a", 0, 0, 0], ["Ba", "2d", "1/3", "2/3", 0.5], ["B", "3g", 0.2486, 0, 0.5], ["P", "3f", 0.5623, 0, 0], ["F", "3f", 0.4098, 0, 0], ["F", "3f", 0.7174, 0, 0], ["F", "6i", 0.1717, 0, 0.3148], ["F", "6k", 0.1264, 0.39, 0.5], ["F", "12l", 0.1276, 0.6276, 0.1861]], "relaxed_in": "r²SCAN", "starting_structure": "a calculated one from the Materials Project"}, "values": {"net_doping_per_cm3": [1e+18, 1e+19, 1e+20, 1e+21], "seebeck_coefficient_microvolt_per_K": {"300 K": [784, 585, 387, 190], "600 K": [854, 655, 457, 259], "900 K": [889, 691, 492, 294]}, "seebeck_coefficient_with_scattering_by_density_of_states_microvolt_per_K": {"300 K": [744, 546, 348, 153], "600 K": [833, 635, 436, 240], "900 K": [879, 680, 482, 285]}, "seebeck_coefficient_by_axis_microvolt_per_K": {"a": {"300 K": [789, 591, 393, 197], "600 K": [862, 664, 466, 268], "900 K": [894, 696, 497, 299]}, "c": {"300 K": [778, 579, 381, 182], "600 K": [844, 645, 447, 248], "900 K": [883, 685, 487, 288]}}, "conductivity_over_relaxation_time_1e18_per_ohm_m_s": {"300 K": [0.00077, 0.0077, 0.076, 0.66], "600 K": [0.00035, 0.0035, 0.034, 0.32], "900 K": [0.00023, 0.0023, 0.023, 0.22]}, "conductivity_over_relaxation_time_by_axis_1e18_per_ohm_m_s": {"a": {"300 K": [0.00059, 0.0059, 0.059, 0.51], "600 K": [0.00029, 0.0029, 0.028, 0.27], "900 K": [0.0002, 0.002, 0.019, 0.19]}, "c": {"300 K": [0.0011, 0.011, 0.11, 0.95], "600 K": [0.00047, 0.0047, 0.047, 0.43], "900 K": [0.0003, 0.003, 0.03, 0.28]}}, "fermi_level_below_the_valence_band_top_eV": {"300 K": [-0.19, -0.13, -0.07, -0.01], "600 K": [-0.44, -0.32, -0.21, -0.08], "900 K": [-0.71, -0.53, -0.35, -0.17]}, "conductivity_mass_in_electron_masses": {"300 K": [37, 37, 37, 43], "600 K": [81, 81, 82, 87], "900 K": [120, 120, 120, 130]}, "seebeck_mass_in_electron_masses": {"300 K": [9.5, 9.5, 9.4, 8.8], "600 K": [8.1, 8.1, 8.1, 7.9], "900 K": [7.1, 7.1, 7.1, 7.0]}, "highest_power_factor_over_relaxation_time_1e10_W_per_m_K2_s": {"300 K": 2.4, "600 K": 2.2, "900 K": 1.9}, "doping_at_that_power_factor_per_cm3": {"300 K": 9e+20, "600 K": 1e+21, "900 K": 1e+21}, "seebeck_coefficient_at_that_power_factor_microvolt_per_K": {"300 K": 196, "600 K": 259, "900 K": 294}, "gap_of_these_bands_eV": 8.58}, "ground_state": {"method": "r²SCAN", "program": "dft", "energy_above_hull_meV_per_atom": 0, "magnetic_order": "none"}, "notes_on_the_results": {"notes": ["The holes are so heavy that they may hop rather than move in bands, which the calculation assumes.", "The bands have a gap of 8.58 eV, against a gap of 8.59 eV without spin–orbit coupling.", "Within 0.3 eV of their top, the valence bands have maxima at Γ (one valley, shared by 2 bands), at Γ (one valley, 0.07 eV lower), at M (one valley, 0.09 eV lower), at A (one valley, 0.09 eV lower) and further off at other points. Valleys with a barrier of under 15 meV between them count as one. Where two bands cross, the interpolation can make the crossing look like a valley.", "The sums count the calculated bands' states within 1.2 eV of the band edges, with BoltzTraP2's limit on the Fermi function's argument (fd._FD_XMAX) set to 60. For the second set, our script finds the mean squared velocity at each energy in bins of 0.005 meV, on up to eight randomly shifted k-meshes.", "BoltzTraP2 interpolated the bands from 100 k-points that symmetry leaves distinct, and misses further points near the edges by about 1 meV. The crystal's lattice planes lie up to 9.0 Å apart, so each k-point near a band edge was put on a line of 16 across the zone, at right angles to those planes. As a check, the sums were repeated with lines of half as many, with other random shifts. That changes the given tables of Seebeck coefficients and conductivities by 3% or less, with a coefficient's size taken as at least 86 μV/K and at most 500.", "The highest power factor is sought among the dopings of 10¹⁷ to 10²¹ per cm³ that give the coefficient the carriers' own sign, and leave the Fermi level within 0.5 eV of the gap. At 600 and 900 K it is still rising at one of those limits."]}, "run_times": {"this_property": ["r²SCAN+SOC single point with band energies, 2 runs (39 atoms, 36 k-points): 53 s (bands at 16 k-points) and 90 s (bands at 40 k-points) on 16 vCPUs (AMD EPYC).", "r²SCAN+SOC single point with band energies (39 atoms, 36 k-points, bands at 74 k-points): 19 min on 16 vCPUs (Intel Xeon).", "BoltzTraP2, band interpolation and Boltzmann transport, 2 runs (39 atoms, 70 bands): 50 s (50 irreducible k-points) and 58 s (100 irreducible k-points) on 4 vCPUs (AMD EPYC).", "BoltzTraP2, band interpolation and search for valleys (39 atoms, 70 bands, 32 irreducible k-points): 3 s on 4 vCPUs (Intel Xeon).", "Together these used 5.9 vCPU-hours."]}}